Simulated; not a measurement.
{"formula": "SrY2Si3O10", "space_group": "P-1", "property": "vacancy", "of": {"defect": "Si vacancy", "charge": 0}, "method": {"name": "r²SCAN supercell, relaxed in a fixed cell", "program": "dft", "known_error": "In 25 pure metals the vacancy's energy was 0.3 eV from the measured one on average and up to 1.1 eV off, and five vacancies other than O's in compounds with a gap were 0.2 to 1.1 eV too low; no alloy or metallic compound was checked, and of magnetic compounds only two oxides, whose O vacancies were 0.3 and 0.9 eV too high."}, "notes": ["Only the neutral defect was calculated, though in a crystal with a gap a charged one may cost less.", "An element's sites are numbered in the order in which the structure lists them.", "The remaining notes are on the crystal's structure and ground state.", "The gap in r²SCAN is typically 20 to 30% too narrow, by our tests."], "structure": {"cell": {"a": 6.763, "b": 6.901, "c": 9.281, "alpha": 72.31, "beta": 86.39, "gamma": 88.05}, "sites": [["Sr", "2i", 0.0977, 0.4057, 0.3179], ["Y", "2i", 0.3406, 0.237, 0.6903], ["Y", "2i", 0.3609, 0.7458, 0.9927], ["Si", "2i", 0.1651, 0.8583, 0.3319], ["Si", "2i", 0.1726, 0.2272, 0.0412], ["Si", "2i", 0.3791, 0.755, 0.6273], ["O", "2i", 0.0303, 0.2781, 0.618], ["O", "2i", 0.0329, 0.7088, 0.0371], ["O", "2i", 0.1153, 0.0855, 0.2195], ["O", "2i", 0.2397, 0.8859, 0.4883], ["O", "2i", 0.2698, 0.5445, 0.7169], ["O", "2i", 0.3184, 0.3994, 0.0656], ["O", "2i", 0.3226, 0.1029, 0.9546], ["O", "2i", 0.3308, 0.7427, 0.2506], ["O", "2i", 0.3862, 0.8945, 0.7404], ["O", "2i", 0.4116, 0.2929, 0.4482]], "relaxed_in": "r²SCAN", "starting_structure": "a measured one from the Crystallography Open Database"}, "values": {"formation_energy_with_its_atom_put_in_its_element_eV": null, "element_as": null, "change_of_net_moment_muB": null}, "ground_state": {"method": "r²SCAN", "program": "dft", "energy_above_hull_meV_per_atom": 0, "magnetic_order": "none"}, "notes_on_the_results": {"notes": ["Its energy isn't settled. Of the 86 atoms over 5.0 Å away, it moves 1 by more than the 0.5 Å that is allowed. The largest such move is O's 0.51 Å, so the supercell may be too small for it, or the crystal unstable. In a supercell of 128 atoms that repeats every 11.7 Å, the calculation gave 13.15 eV for the vacancy on Si1, against Si (space group Fd-3m). A lone vacancy's energy in this crystal may be very different, so nothing here counts as a value. A learned potential (PET-OMat) gave DFT its first guess. Ten further starting structures for DFT, on one of the sites, had a new bond or two between the vacancy's anions, or one anion moved into the empty site. One of the second kind gave the lowest form. Such a starting structure might lower another site too."]}, "run_times": {"this_property": ["The learned potential PET-OMat, relaxations of a supercell with a vacancy (127 atoms, 3 defect positions): 2.6 min on 16 vCPUs (Intel Xeon).", "r²SCAN relaxation in a fixed cell, 14 runs (4 k-points): from 28 s (127 atoms, 9 steps) to 3.3 min (127 atoms, 16 steps) on 16 vCPUs, summing to 24 min.", "r²SCAN single point, 30 runs: from 12 s (32 atoms, 48 k-points) to 2.4 min (127 atoms, 4 k-points, spin-polarised) on 16 vCPUs, summing to 32 min.", "r²SCAN single point (32 atoms, 16 k-points): 20 s on 4 vCPUs (Intel Xeon).", "Together these used 16 vCPU-hours.", "Its runs, timed or not, include those on the perfect crystal, but not any shared ones behind its element's energy."]}}